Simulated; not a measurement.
{"compound": "Bi2(Et)4Te", "formula": "C8H20Bi2Te", "g_per_mol": 661.8, "ligands_with_charges_guessed_from_their_bond_lengths": {"Et": "C[CH2-], bound by 1 C", "Te": "[Te-2], bound by 1 Te to 2 metal atoms"}, "crystal": "The start is a measured structure (at 100 K, Heimann et al., 2014, doi:10.1021/om500208c; COD 4083115). As it's used here, it's in P4_32_12 and is made of molecules, with 4 C8H20Bi2Te in a primitive cell.", "method": "Plane-wave PAW DFT in VASP 6.6.1, at 520 eV, without spin–orbit coupling. rev-vdW-DF2 relaxed the crystal, with its cell and in its starting symmetry unless a mode at Γ proved clearly unstable, and the free molecule. r²SCAN-D4, r²SCAN+rVV10 and, in all but the dearest crystals, PBE0-D4 are single points on those structures. The compound is taken to stay this crystal and to evaporate whole: melting, other crystal forms, the loss of a ligand and decomposition weren't calculated, so a value doesn't show that it can be sublimed. Each molecule is in a cube that keeps it over 9 Å from its images, with a dipole correction. The crystal's k-mesh is 2×2×2 for its energies, in a primitive cell of 10.0×10.0×14.2 Å, and repeats over at least 10.5 Å for its relaxation. PBE0's exact exchange is cut off at 7 Å in both phases. No larger or smaller molecule was tried in the vapour. Every method shares rev-vdW-DF2's harmonic vibrations. The crystal has no thermal expansion or disorder, which overstates the entropy of sublimation and the pressure. The gas is ideal, with one conformer and any mirror image. Above its melting point the real pressure is the liquid's, which is lower. The vibrations come from finite differences, of 0.007 Å in the gas and 0.007 Å in the crystal, in a cell of 248 atoms at one k-point, with Phonopy and no dipole–dipole correction. Imaginary modes count as real, and none as under 8 cm⁻¹. By our own approximation, each group that can turn has a weak further spring, so that its entropy tends to a free rotor's and doesn't grow without limit.", "known_errors": ["In a check against measurements, rev-vdW-DF2 met our marks for enthalpies and temperatures, but missed our mark for changes between like compounds. They're mostly halides, carbonyls, cyclopentadienyls and β-diketonates, with no amide or alkoxide. Some vibrations, single points and gases' shapes were redone after its first scores.", "On 69 measured crystals the enthalpy's mean error was 13% in rev-vdW-DF2, 13% in r²SCAN-D4, 19% in r²SCAN+rVV10 and 11% in PBE0-D4, with biases of +8%, +3%, +17% and +3%. Part of that is the measurements', as two of one compound differ by 13% on average, in the 39 that have several. In rev-vdW-DF2 the change between 92 like pairs was off by 14 kJ/mol (81% of its mean size), with the right sign in 40 of the 53 changes of 10 kJ/mol or more.", "On 29, the kelvins at which a measured pressure is reached were off by 8%, 12%, 8% and 12%, in that order of methods, and the pressures by a mean 1.0, 1.6, 1.0 and 1.7 powers of ten. For the 16 metal-organics, hypothetical packings included, log10 of the calculated pressure over the measured one averaged +1.2, +1.9, +0.1 and +2.4, and 9 M(acac)3's entropies of sublimation were 12 to 20% too high, which r²SCAN+rVV10's high enthalpies offset.", "Hypothetical packings were off by 24% in 25 enthalpies and 15% in 6 temperatures, in rev-vdW-DF2. The worst temperature, ZrBr4's, was off by -44%.", "A second DFT program, our DFT code, repeated 44 early crystals' static energies on the same structures. It differed by a mean 1.5% in r²SCAN+rVV10, but was always lower in rev-vdW-DF2: by 4 to 7% for compounds with carbon, and by up to 18% for halides.", "In small crystals, 680 eV (six tested) or finer grids (five) moved the static energies by 0.6% at most. Another 3 Å on the least vacuum and the mesh's least repeat (eleven) moved them by up to 0.3%, or 2% in SbI3. A larger cell for the vibrations moved six crystals' entropies by up to 1.6%, and their lowest optical modes by up to 7%, but in 39 whose first cell had forces of over 0.04 eV/Å it moved the entropy by up to 6%, and in 17 of those a low mode by 10 to 58%. ", "For a random 30 early molecules of over 35 atoms, a longer search of the gas's shapes, from another seed, gained at most 0.6 kJ/mol (0.3% of the static energy). "], "spin": {"net_unpaired_electrons": "0", "about": "No other spin of the crystal's own molecule was calculated."}, "sublimation": [{"change": "Bi2(Et)4Te, crystal → Bi2(Et)4Te, gas", "static_energy_kJ_per_mol": {"rev-vdW-DF2": 138.9, "r²SCAN-D4": 126.6, "r²SCAN+rVV10": 139.5, "PBE0-D4": 136.8, "range": "12.9 kJ/mol, 10% of their mean size"}, "enthalpy_at_298_K_kJ_per_mol": {"rev-vdW-DF2": 135.4, "r²SCAN-D4": 123.1, "r²SCAN+rVV10": 136.0, "PBE0-D4": 133.3, "range": "12.9 kJ/mol, 10% of their mean size"}, "entropy_at_298_K_and_1_bar_J_per_mol_K": 257, "zero_point_change_kJ_per_mol": -2.4}], "vapour_pressure_over_the_crystal": {"°C": [25, 100, 150, 200], "log10_Pa": {"r²SCAN-D4": [-3.1, 1.2, 3.2, 4.8], "r²SCAN+rVV10": [-5.4, -0.6, 1.6], "PBE0-D4": [-4.9, -0.2, 1.9, 3.6]}, "K_at_which_it_is_133_Pa_(1_Torr)": {"rev-vdW-DF2": 435, "r²SCAN-D4": 395, "r²SCAN+rVV10": 437, "PBE0-D4": 428, "range": "42 K, 10% of their mean size"}}, "parts_of_the_first_static_energy_kJ_per_mol": {"parting_the_rigid_molecules_in_rev-vdW-DF2": 167.4, "their_relaxing_in_the_gas_in_rev-vdW-DF2": -28.4, "the_D4_term_of_r²SCAN-D4": 65.8, "the_D4_term_of_PBE0-D4": 124.9}, "in_rev-vdW-DF2": {"mean_bonds_Å": {"measured": {"Bi–Te": 2.978, "Bi–C": 2.273}, "relaxed_crystal": {"Bi–Te": 3.051, "Bi–C": 2.308}, "gas": {"Bi–Te": 2.879, "Bi–C": 2.301}}, "crystal": {"density_g_per_cm3": 3.121, "short_contacts_between_molecules_Å": {"C···H": 2.81, "H···H": 2.35, "Te···C": 3.81, "Bi···Te": 3.32}, "lowest_optical_modes_at_Γ_cm-1": "19 22 22 28 28 30 30 31 35 35 37 38", "space_group": "P4_32_12", "hall_symbol": "P 4nw 2abw", "cell_Å_and_degrees": [9.96, 9.96, 14.197, 90.0, 90.0, 90.0], "fractional_sites": "Bi 0.5936 0.7669 0.1190; Te 0.8385 0.8385 0.0000; C 0.7260 0.4905 0.1782; C 0.7460 0.9655 0.2666; C 0.7172 0.6320 0.2182; C 0.6206 0.9618 0.2055; H 0.6257 0.4488 0.1632; H 0.7759 0.4211 0.2278; H 0.7838 0.4883 0.1118; H 0.7462 0.8849 0.3197; H 0.7543 0.0619 0.3050; H 0.8380 0.9541 0.2239; H 0.8161 0.6795 0.2268; H 0.6638 0.6349 0.2861; H 0.6206 0.0420 0.1522; H 0.5277 0.9715 0.2472"}, "gas": {"Bi2(Et)4Te": {"search": "The learned potential OrbMol-v2 relaxed 56 shaken starts, with any groups turned, and no other isomer tried. DFT relaxed the shape that it has in the crystal's start, and the potential's lowest. The second ended lower, by 5.6 kJ/mol.", "ligand_atoms_at_bonding_distance": "Bi has 2 C and 1 Te (×2)", "dipole_D": 2.17, "symmetry_within_0.3_Å": {"symmetry_number": 1, "is_chiral": true}, "lowest_modes_cm-1": "9 29 39 47 50 56 59 72 78 95 100 108", "structure_Å": "Bi -1.291 -1.376 0.803; Bi 0.982 2.058 -0.551; Te 1.018 -0.812 -0.818; C -2.679 -2.282 -1.946; C 0.805 -2.398 3.005; C -1.756 1.943 -2.241; C 2.029 1.622 2.456; C -2.129 -2.923 -0.681; C -0.225 -2.987 2.053; C -1.283 2.335 -0.849; C 0.770 2.091 1.741; H -3.492 -1.571 -1.726; H -3.087 -3.040 -2.637; H -1.892 -1.732 -2.487; H 1.594 -1.864 2.452; H 1.296 -3.184 3.605; H 0.351 -1.685 3.712; H -1.271 2.549 -3.024; H -2.846 2.080 -2.351; H -1.531 0.887 -2.457; H 2.297 0.596 2.158; H 1.897 1.625 3.552; H 2.892 2.269 2.229; H -1.303 -3.619 -0.890; H -2.904 -3.466 -0.116; H -1.034 -3.513 2.586; H 0.224 -3.685 1.331; H -1.768 1.740 -0.060; H -1.465 3.400 -0.632; H 0.510 3.133 1.991; H -0.102 1.458 1.970"}}}, "doubts": ["Some of these results are doubtful; see the notes after them."], "notes_on_the_results": {"doubts": ["Free Bi2(Et)4Te has 1 mode under 15 cm⁻¹ in size. Unless it's only a group's turning, such a mode swings too far in the harmonic model, and each may overstate the pressure two to four times."]}, "run_times": ["r²SCAN single point on a molecule, to choose its spin, in VASP (31 atoms): 69 s on 16 vCPUs (Intel Xeon).", "rev-vdW-DF2 relaxation of a crystal and its cell in VASP (124 atoms): 526 s on 16 vCPUs (Intel Xeon).", "rev-vdW-DF2 force constants of a crystal by finite differences in VASP, 4 runs (248 atoms): 2,562 to 3,475 s each on 32 vCPUs (AMD EPYC).", "phonons and free energies from the force constants, in Phonopy (124 atoms): 5 s on 4 vCPUs (AMD EPYC).", "single points on a crystal, up to r²SCAN+rVV10, in VASP (124 atoms): 320 s on 16 vCPUs (Intel Xeon).", "single points on a crystal, up to PBE0, in VASP (124 atoms): 2,755 s on 16 vCPUs (AMD EPYC).", "rev-vdW-DF2 single point on a molecule in its crystal's shape, in VASP (31 atoms): 108 s on 16 vCPUs (AMD EPYC).", "a search of a molecule's shapes, with the learned potential OrbMol-v2 (31 atoms): 109 s on 8 vCPUs (AMD EPYC).", "rev-vdW-DF2 relaxation of a molecule in VASP, 2 runs (31 atoms): 295 to 1,264 s each on 16 vCPUs (AMD EPYC, Intel Xeon).", "rev-vdW-DF2 force constants of a molecule by finite differences in VASP, 4 runs (31 atoms): 2,038 to 3,214 s each on 16 vCPUs (AMD EPYC, Intel Xeon).", "single points on a molecule, up to r²SCAN+rVV10, in VASP (31 atoms): 517 s on 16 vCPUs (AMD EPYC).", "single points on a molecule, up to PBE0, in VASP (31 atoms): 162 s on 16 vCPUs (Intel Xeon)."]}